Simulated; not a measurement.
{"formula": "CaLaPd4Ge2", "space_group": "P-6m2", "property": "electric field gradients and quadrupole couplings", "method": {"name": "r²SCAN", "program": "our DFT code", "known_error": "In our tests on 74 crystals, 83 quadrupole couplings of various elements lay typically 10% from the measured ones, and within 25% four times in five, though small ones can be far off."}, "notes": ["The gradients are for atoms at rest. Vzz is the tensor's principal value of largest size. A coupling is the size of eQVzz/h, for the isotope's tabulated quadrupole moment Q (Stone, IAEA, INDC(NDS)-0833, 2021). A site's number counts its element's sites in the structure's order."], "caution": "Some of these results are doubtful; see the notes after them.", "values": {"sites": {"Ca": {"Vzz_1e21_V_per_m2": -2.02, "asymmetry": 0.0, "isotope": "43Ca", "quadrupole_coupling_size_MHz": 1.99, "highest_NQR_line_MHz": 0.427}, "La": {"Vzz_1e21_V_per_m2": -12.7, "asymmetry": 0.0, "Vzz_axis": "along c (towards a neighbouring Pd)", "isotope": "139La", "quadrupole_coupling_size_MHz": 63.0, "highest_NQR_line_MHz": 13.5}, "Pd1": {"Vzz_1e21_V_per_m2": 9.2, "asymmetry": 0.0, "isotope": "105Pd", "quadrupole_coupling_size_MHz": 147, "highest_NQR_line_MHz": 44.0}, "Pd2": {"Vzz_1e21_V_per_m2": 7.91, "asymmetry": 0.0, "isotope": "105Pd", "quadrupole_coupling_size_MHz": 126, "highest_NQR_line_MHz": 37.9}, "Ge": {"Vzz_1e21_V_per_m2": 7.43, "asymmetry": 0.0, "isotope": "73Ge", "quadrupole_coupling_size_MHz": 35.2, "highest_NQR_line_MHz": 5.87}}}, "structure": {"cell": {"a": 4.372, "c": 9.717}, "sites": [["Ca", "1a", 0, 0, 0], ["La", "1d", "1/3", "2/3", 0.5], ["Pd", "2g", 0, 0, 0.3066], ["Pd", "2h", "1/3", "2/3", 0.1845], ["Ge", "2i", "2/3", "1/3", 0.2451]], "relaxed_in": "r²SCAN", "starting_structure": "a calculated one from the Open Quantum Materials Database"}, "ground_state": {"method": "r²SCAN", "program": "our DFT code", "energy_above_hull_meV_per_atom": 94, "magnetic_order": "none"}, "notes_on_the_results": {"notes": ["The gradient at Pd1 and Pd2 is what is left of large parts that cancel. In our repeats of gradients over 0.3 × 10²¹ V/m² that passed our other checks, our DFT code's and VASP's sizes differed by over a quarter at 3 of 36 sites of Pd and 12 of 55 of Pt.", "At Ca, Pd1, Pd2 and Ge, a coarser mesh of k-points may change the gradient by up to a quarter, or by 0.04 × 10²¹ V/m² where it is small."]}, "run_times": {"this_property": ["Our DFT code, r²SCAN single point with electric field gradients (8 atoms, 3,249 k-points): 12 s on 16 vCPUs (AMD EPYC).", "Our DFT code, r²SCAN single point with electric field gradients (8 atoms, 1,575 k-points): 90 s on 4 vCPUs (Intel Xeon).", "Together these used 9.2 vCPU-minutes."]}}